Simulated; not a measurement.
{"formula": "Ba4InI2Br", "space_group": "P2/m", "property": "optical response and colour of a metal", "method": {"name": "r²SCAN+rVV10", "program": "dft", "known_error": "In our tests on 21 metals, its reflectance near 633 nm missed the measured one by 4 percentage points in the median, but by 19 to 28 in copper, TiN and AuAl₂, and in an earlier test by 38 in VN."}, "notes": ["The spectrum is that of independent particles, without local fields or spin–orbit coupling. The free electrons' damping isn't calculated, but taken as 0.1 eV. The transitions between bands are smeared by 0.1 eV, and their lifetimes, which would smooth peaks and dips, are left out.", "A reflectance is a flat surface's at normal incidence, and the colour is that of its mirror reflection in daylight. They and ε are means over polarisations. The film is free-standing and has that mean ε, and the sunlight is AM1.5G. The sphere is far smaller than the wavelength, and a value for a range is a mean over photon energy.", "The lowest plasmon is taken as the first energy at which ε₁ rises through zero with an ε₂ under 2, or under 5 if that zero is sharp. The strongest peak of energy loss can lie far higher. Over 8 eV ε₁ often grazes zero, so the plasmon can be many eV wide, and another zero could have counted. Its energy hasn't been tested against measurement."], "structure": {"cell": {"a": 8.472, "b": 4.765, "c": 8.864, "beta": 108.08}, "sites": [["Ba", "2m", 0.2521, 0, 0.7721], ["Ba", "2n", 0.2429, 0.5, 0.2331], ["In", "1a", 0, 0, 0], ["I", "1f", 0, 0.5, 0.5], ["I", "1g", 0.5, 0, 0.5], ["Br", "1e", 0.5, 0.5, 0]], "relaxed_in": "r²SCAN+rVV10", "starting_structure": "a calculated one from the Alexandria database"}, "values": {"unscreened_plasma_energy_of_free_electrons_eV": 1.87, "least_unscreened_plasma_energy_over_polarisations_eV": 1.76, "polarisation_of_plasmon_and_onset": "in the direction in which the crystal conducts best", "lowest_plasmon_eV": 10.06, "interband_onset_eV": null, "reflectance_percent": {"450 nm": 18, "550 nm": 24, "633 nm": 25, "650 nm": 27}, "permittivity_at_633_nm": {"ε1": 1.1, "ε2": 4.6}, "interband_ε2": {"0.5 eV": 25, "0.75 eV": 16, "1 eV": 12, "1.25 eV": 9.0, "1.5 eV": 6.3, "2 eV": 4.6, "3 eV": 2.8, "5 eV": 2.2}, "colour_CIELAB": {"L*": 56, "a*": 0, "b*": 10, "C*": 10}, "sunlight_absorbed_by_an_opaque_piece_percent": 66, "daylight_through_a_10_nm_film_percent": 64, "width_of_hyperbolic_range_eV": 0.0, "absorption_of_a_small_sphere_in_water_um2_per_um3": {"400 to 700 nm": 25, "700 to 1350 nm": 16}, "mean_interband_ε2_from_800_to_2500_nm": 13}, "ground_state": {"method": "r²SCAN+rVV10", "program": "dft", "energy_above_hull_meV_per_atom": 44, "magnetic_order": "none"}, "notes_on_the_results": {"notes": ["The free electrons' plasma energy is 1.87 eV (2.0 at 48° from c, 1.8 along b and 1.8 at 30° from a). The plasmon is given for light polarised in the direction in which the crystal conducts best. That polarisation's ε₁ first rises through zero at 0.74 eV, but with an ε₂ of 12 that is too damped to count as a plasmon. The lowest zero that is sharp, or has little loss, is the plasmon at 10.06 eV.", "For light polarised in the direction in which the crystal conducts best, the ε₂ of the transitions between bands is already over 1 at 0.3 eV, the lowest energy that is looked at, so no onset is given. A clear window, in which it stays under 1 just above the plasmon, is looked for only where the plasmon lies under 5 eV.", "At 633 nm, depending on the polarisation, the reflectance runs from 22 to 30%, a contrast of 8 points.", "Between 0.5 and 5 eV, a small sphere of it in water absorbs with its most prominent peak at 4.16 eV, where its cross-section for each volume is 31 μm² per μm³ and ε is 1.0 + 2.3i for the polarisation that absorbs most. The sphere's plasmon needs ε₁ near −3.5 and a small ε₂.", "From 0.3 eV, the lowest energy that is looked at, to 1.91 eV, ε₁ is negative for one polarisation and positive for another, and that is the widest of several such stretches. But to count as hyperbolic it has to be larger in size than ε₂ in both, and no such range is 0.05 eV wide. Within that stretch it comes nearest at 1.60 eV, where ε is −2.4 + 4.2i along b and 2.7 + 6.2i nearly perpendicular to the ab plane."]}, "run_times": {"this_property": ["r²SCAN+rVV10 single point with independent-particle optics (8 atoms, 180 k-points, 90-point k-mesh for the optics, 158 bands, k·p interpolation between the k-points): 53 s on 16 vCPUs (Intel Xeon)."]}}